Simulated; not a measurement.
{"formula": "Ag3AsO4", "space_group": "P-43n", "property": "thermal expansion", "method": {"name": "harmonic phonons by finite displacements in r²SCAN", "program": "Our DFT code for the forces and phonopy 4.13 for the interpolation, with our own scripts for the force constants and sums", "known_error": "In our tests of r²SCAN, 11 of 136 crystals with a measured structure had an imaginary mode, and in 7 crystals whose lowest mode was at 20i to 73i cm⁻¹, VASP's lay within 9 cm⁻¹ of it."}, "notes": ["The electrons are smeared by 0.15 eV, which weakens any anomaly that comes from the Fermi surface.", "In a metal an imaginary mode can depend on the functional: in our test on a compound without moments, one of about 70i cm⁻¹ in r²SCAN was a real 75 in PBEsol.", "The k-points can move a metal's low modes far: in our tests a denser mesh raised one by half in one metal, and made a large imaginary one real in another.", "The remaining notes are on the crystal's structure and ground state.", "A real form can lie above another if it is made at high pressure or temperature. DFT can also misrank two forms, as r²SCAN puts rutile above anatase, and hcp Co above bcc.", "r²SCAN puts Cu's and Ag's filled d levels too high, so such a compound's gap is typically 0.8 to 1.5 eV too narrow, and can close."], "caution": "Some of these results are doubtful; see the notes after them.", "values": {"mean_linear_expansion_at_300_K_1e-6_per_K": null}, "structure": {"cell": {"a": 6.139}, "sites": [["Ag", "6c", 0.25, 0.5, 0], ["As", "2a", 0, 0, 0], ["O", "8e", 0.1601, 0.1601, 0.1601]], "relaxed_in": "r²SCAN", "starting_structure": "a calculated one from the Materials Project"}, "ground_state": {"method": "r²SCAN", "program": "our DFT code", "energy_above_hull_meV_per_atom": 9, "magnetic_order": "none"}, "notes_on_the_results": {"notes": ["No expansion was calculated, since the quasi-harmonic approximation needs every phonon to be real.", "There are imaginary modes at 3 of the 4 wavevectors that were calculated. The lowest calculated mode is 28i cm⁻¹ at Γ. It has 86% of its kinetic energy on Ag. Ag moves furthest. So the crystal, as calculated, would distort at 0 K, unless zero-point motion prevents it. Heat can make such a structure stable, which harmonic phonons can't show.", "The remaining notes are on the crystal's structure and ground state.", "The crystal lies 9 meV per atom above another structure of this formula, one built by analogy with a form of Ag₃VO₄, in space group C2/c."]}, "run_times": {"this_property": ["Our DFT code, r²SCAN single point, 2 runs (16 atoms): 19 s (432 k-points) and 23 s (6×6×6 k-mesh) on 4 vCPUs (AMD EPYC).", "Our DFT code, r²SCAN single point, 42 runs: from 20 s (16 atoms, 6×6×6 k-mesh) to 2.0 min (32 atoms, 216 k-points) on 16 vCPUs (AMD EPYC), summing to 48 min.", "phonopy, phonon spectrum and thermal properties from given force constants (16 atoms): 1 s on 4 vCPUs (Intel Xeon).", "phonopy, phonon density of states from given force constants (16 atoms): 2 s on 4 vCPUs (AMD EPYC).", "Together these used 13 vCPU-hours."]}}